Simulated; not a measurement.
{"formula": "Ce4N2Se3", "space_group": "C2/c", "property": "lattice thermal conductivity", "of": {"temperature_K": 300}, "method": {"name": "the phonons' Boltzmann equation with three-phonon, four-phonon and isotope scattering but none by electrons or spins, and wave-like tunnelling between branches, on forces from r²SCAN", "program": "The DFT code, phono3py 4.13 and FourPhonon 1.3, with our own scripts for the force constants", "known_error": "In our test on six metals, against the lattice's part in published calculations that have the electrons' scattering, three came within 15% and three were about 2 to 4 times too high, and four carbides and nitrides that we checked for their high values were 4 to 9 times too high."}, "notes": ["The crystal is taken as perfectly ordered, and any mixing of its elements on one kind of site, as in a solid solution, would usually lower the conductivity, and greatly if their masses differ widely.", "The conductivity is a mean over directions, for the perfect lattice as it is at 0 K, whether or not that survives to this temperature.", "The force constants were fitted to the forces in 78 randomly displaced supercells, without the long-range forces of Born charges, which need a gap.", "The forces are those of the ferromagnetic state that was calculated, at 0 K. Heat that the spins carry is left out, and so is their scattering of phonons. That scattering would lower the lattice's part, above all where the spins are disordered.", "In r²SCAN the crystal has no gap, or one of under 0.1 eV. Heat that electrons carry, which is most of a good metal's, is left out, and so is their scattering of phonons. In our test, InAs, InSb and black phosphorus, whose calculated gaps are under 0.1 eV, came within 13% of their measured conductivities. Cu, TiC and θ-TaN came within 15% of the lattice's part in published calculations that have that scattering, but W was 4 times as high. Al was about 2 to 3.5 times as high as published even without it. TiN, HfN, TaC and NbC, which were checked for their high values, were 4 to 9 times as high as published lattice parts.", "The strongest bonds set the cubic forces' share, which says little of a loosely held atom.", "The carriers' medians are weighted by the heat that each mode carries, and that of the free path needn't be the product of the other two. These medians follow whichever modes still carry the heat, so more scattering can raise them.", "Branches are counted from the lowest at each wavevector.", "The phonons' mesh has 450 wavevectors, and a listed mode's share of the heat is that of all its equivalent wavevectors together. The modes nearest Γ also stand for the longer waves that the mesh misses, so their shares, and those of the lowest frequencies, depend on the mesh.", "Tunnelling between branches is in the conductivity, and is left out of the shares of the heat and of the medians.", "An element's sites are numbered in the order in which the structure lists them.", "The heat capacity and the diffusivity too are the vibrations' alone.", "The supercells' electrons are smeared by 0.2 eV, which weakens any anomaly that comes from the Fermi surface.", "Wavevectors q are in the reciprocal axes of the conventional cell.", "The remaining notes are on the crystal's structure and ground state.", "r²SCAN leaves the 4f electron of trivalent Ce at the Fermi level, which can make an insulator a metal. A partly filled 4f shell has several states in r²SCAN, and a calculation can end in one that is up to 0.1 eV per atom above the lowest.", "r²SCAN can give a metal moments that are too large, or that the real one lacks, and can choose the wrong order."], "caution": "Some of these results are doubtful; see the notes after them.", "values": {"conductivity_W_per_m_K": 2.3, "conductivity_by_axis_W_per_m_K": {"a": 2.2, "b": 2.4, "c": 2.2}, "principal_conductivities_W_per_m_K": [1.9, 2.4, 2.5], "isotopically_pure_conductivity_W_per_m_K": 2.3, "conductivity_in_100_nm_grains_W_per_m_K": 1.6, "conductivity_by_axis_within_one_100_nm_grain_W_per_m_K": {"a": 1.5, "b": 1.8, "c": 1.6}, "frequency_below_which_heat_is_carried_in_100_nm_grains_cm-1": {"50%": 51, "90%": 134}, "percent_of_heat_by_the_lowest_three_branches_in_100_nm_grains": 61, "lattice_thermal_diffusivity_mm2_per_s": 1.4, "isochoric_heat_capacity_MJ_per_m3_K": 1.58, "heat_carriers": {"median_free_path_nm": 27, "median_speed_km_per_s": 2.1, "median_lifetime_ps": 11, "percent_of_heat_capacity_that_carries_half_the_heat": 0.97}, "frequency_below_which_heat_is_carried_cm-1": {"50%": 43, "90%": 116}, "percent_of_heat_by_frequency_cm-1": {"0 to 20": 16, "20 to 40": 29, "40 to 60": 26, "60 to 80": 10, "80 to 100": 5, "100 to 120": 5, "120 to 140": 3, "140 to 160": 2, "over 160": 5}, "percent_of_heat_by_branch": {"1": 22, "2": 25, "3": 24, "4": 4, "5": 2, "6": 2, "7 to 54": 21}, "modes_that_carry_the_most_heat": [{"branch": 1, "at": "q = (1/5, 0, 0)", "equivalent_wavevectors": 2, "frequency_cm-1": 12, "speed_km_per_s": 2.5, "lifetime_ps": 150, "percent_of_heat": 2.9}, {"branch": 3, "at": "q = (0, 1/5, 1/9)", "equivalent_wavevectors": 4, "frequency_cm-1": 36, "speed_km_per_s": 4.1, "lifetime_ps": 22, "percent_of_heat": 2.4}, {"branch": 2, "at": "q = (0, 0, 1/9)", "equivalent_wavevectors": 2, "frequency_cm-1": 13, "speed_km_per_s": 2.6, "lifetime_ps": 96, "percent_of_heat": 2.4}, {"branch": 3, "at": "q = (1/5, 1/5, 1/9)", "equivalent_wavevectors": 4, "frequency_cm-1": 43, "speed_km_per_s": 4.0, "lifetime_ps": 24, "percent_of_heat": 2.2}, {"branch": 1, "at": "q = (0, 0, 1/9)", "equivalent_wavevectors": 2, "frequency_cm-1": 12, "speed_km_per_s": 2.2, "lifetime_ps": 120, "percent_of_heat": 2.1}, {"branch": 3, "at": "q = (1/5, 1/5, 0)", "equivalent_wavevectors": 4, "frequency_cm-1": 35, "speed_km_per_s": 4.1, "lifetime_ps": 18, "percent_of_heat": 2.0}, {"branch": 2, "at": "q = (0, 1/5, 0)", "equivalent_wavevectors": 2, "frequency_cm-1": 16, "speed_km_per_s": 2.5, "lifetime_ps": 73, "percent_of_heat": 1.9}, {"branch": 3, "at": "q = (0, 1/5, 0)", "equivalent_wavevectors": 2, "frequency_cm-1": 29, "speed_km_per_s": 4.4, "lifetime_ps": 20, "percent_of_heat": 1.6}], "heat_capacity_weighted_anharmonic_linewidth_percent_of_frequency": 1.2, "cubic_forces_at_classical_thermal_displacements_percent_of_harmonic": 15, "four_phonon_percent_of_heat_carrying_phonons_scattering": 9, "tunnelling_percent_of_conductivity": 7}, "structure": {"cell": {"a": 13.172, "b": 10.21, "c": 6.511, "beta": 90.3}, "sites": [["Ce", "8f", 0.1257, 0.1815, 0.0285], ["Ce", "8f", 0.1648, 0.4239, 0.5757], ["N", "8f", 0.2056, 0.3749, 0.9168], ["Se", "4e", 0, 0.4021, 0.25], ["Se", "8f", 0.117, 0.1313, 0.5385]], "relaxed_in": "r²SCAN", "starting_structure": "a calculated one from the Materials Project"}, "ground_state": {"method": "r²SCAN", "program": "dft", "energy_above_hull_meV_per_atom": 0, "magnetic_order": "ferromagnetic", "kind_of_order_is_decided_in_this_method": false}, "notes_on_the_results": {"notes": ["The direction of the lowest principal value lies 43° from c.", "The conductivity would be 11% higher without four-phonon scattering, and unchanged in the relaxation-time approximation.", "Our own correction for the longest sound waves, which phono3py's mesh samples poorly, gives 12% of the conductivity.", "The grains' walls are taken to scatter every phonon. The conductivity in grains includes 0.15 W/(m K) of tunnelling, which was calculated again with the walls' scattering added to the modes' widths. The values by axis within one grain include tunnelling.", "Tunnelling isn't calculated again for the mean values without four-phonon scattering and with one isotope of each element, but is held at 0.15 W/(m K).", "By the fitted force constants, the lowest optical mode at Γ is 70 cm⁻¹, with 71% of its kinetic energy on Ce (43% on Ce2 and 28% on Ce1) and 28% on Se (14% on Se1 and 14% on Se2); and the lowest mode of the waves that double the cell, at q = (1/2, 1/2, 0), is 40 cm⁻¹, moving the atoms mostly along c, with 74% of its kinetic energy on Ce (40% on Ce2 and 35% on Ce1) and 22% on Se (12% on Se1 and 10% on Se2). A mode can be low because its atoms are heavy, so these shares needn't show which atom is held most loosely.", "The fitted force constants give no imaginary phonon.", "Its stability wasn't tested further by a spectrum from frozen waves.", "The remaining notes are on the crystal's structure and ground state.", "The magnetic order is undecided, since the lowest states are too close to rank with confidence.", "The ground state's bands, in r²SCAN, touch or overlap only slightly, and that functional can close a real gap."]}, "run_times": {"this_property": ["Drawing of randomly displaced supercells: 2 s on 4 vCPUs (AMD EPYC).", "r²SCAN single point, 79 runs (spin-polarised): from 3.9 min (54 atoms, 12 k-points) to 38 min (90 atoms, 12 k-points) on 16 vCPUs (Intel Xeon), summing to 21 h.", "r²SCAN single point, 2 runs (90 atoms, 36 k-points, spin-polarised): 18 to 27 min each on 32 vCPUs (Intel Xeon).", "r²SCAN single point, with its SCF unconverged, 2 runs (54 atoms, 48 k-points, spin-polarised): 6.3 to 7.6 h each on 16 vCPUs (Intel Xeon).", "r²SCAN single point, out of memory (54 atoms, 48 k-points, spin-polarised): 2 s on 32 vCPUs (Intel Xeon).", "phono3py and FourPhonon, phonon Boltzmann transport with three-phonon scattering and randomly sampled four-phonon processes, after a fit of force constants to given forces (18 atoms, 450 three-phonon q-points): 6.2 min on 16 vCPUs (Intel Xeon).", "Together these used 585 vCPU-hours."]}}